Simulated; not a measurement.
{"material": "R-3m Ti₈C₅(01-12) on P-62m TaN(11-20)", "family": "joints between two conductors", "design": {"substrate": "TaN", "film": "Ti8C5", "fit": 1}, "method": "One abrupt interface between two stoichiometric slabs in vacuum, at 0 K, with the film strained to the substrate. Indices are on the axes of each space group's standard setting. Each crystal was relaxed beforehand in r²SCAN+rVV10 in VASP. The learned potential PET-MAD ranked its faces and endings, and with D3 chose the arrangement, and but for magnetic metals and some other magnets set the film's thinning and inner displacements and each slab's far face, which DFT holds as they are. r²SCAN+rVV10 in our DFT code (PAW, 480 eV, dipole correction) relaxed up to 6 Å on each side of the interface, and the same atoms of each slab alone, for up to three pairs of endings. The values are those of the pair with the highest work of separation less the cost of its two cuts, which is the potential's less what the bare slabs gain in DFT. That pair's bare substrate is then looked up in a table, made once beforehand, of the slabs that this library's calculations relaxed for the same cut of that face. The lowest in the same cell and on the same k-mesh is taken, unless one on another mesh, or in a smaller cell that tiles this one, is clearly lower. Any with more paired anions is passed over. The table's slab is run as it stands, in this cell and on this k-mesh, and here it's 0.43 J/m² lower than the search's own. So the work of separation, the substrate's bare levels and the contact potential are that slab's. The bare film is the search's own, and may not be its lowest.", "check_against_measurements": {"summary": "The works were compared with published values for 30 pairs. The 6 pairs of solid elements, whose values rest on estimated surface energies, were 0.27 J/m² off (root mean square), but the 24 of a metal on a carbide, nitride or boride, mostly measured as liquid drops and then raised by 28% (the median by which the solid metals' calculated surface energies exceed their liquids' measured surface tensions), were 1.3 J/m² too high on average, and their differences hardly beat predicting none (1.15 against 1.26 J/m²). The work functions of 41 faces, nearly all of elements, were 0.31 eV off, and 0.11 eV too low on average. Works between other compounds, and the distance, are unchecked. About a fifth of the library was added after this comparison: most of its magnets, ordered alloys and semimetals, every crystal of over 24 atoms, and those with Pr, Nd or a noble gas.", "properties": {"work of separation": {"bar": "missed, with an error in a change of 1.18 J/m², against a bar of 0.45 and 1.44 for predicting no change", "least_change_taken_as_resolved": "1.45 J/m²"}, "contact potential": {"bar": "missed, with an error in a change of 0.41 eV, against a bar of 0.30 and 0.82 for predicting no change", "least_change_taken_as_resolved": "0.45 eV"}}}, "warnings": ["Nothing tests how far the two crystals would react in time, or whether this interface could be grown. Other faces, endings or oxygen contents can give very different values."], "caution": "Some of these results are doubtful; see the notes after them.", "substrate": {"formula": "TaN", "space_group": "P-62m", "lattice_lengths_A": [5.193, 5.193, 2.905], "face": "(11-20)", "cells_in_the_ending": 1, "outer_planes_before_relaxing": "N₂, N at 0.5 Å, Ta₃ at 1.0 Å, N₂ at 2.6 Å", "on_the_relaxed_bare_face": "each element's outermost atom lies at a depth of 0.0 Å for N and 0.6 Å for Ta", "bare_work_function_eV": 5.08}, "film": {"formula": "Ti8C5", "space_group": "R-3m", "lattice_lengths_A": [6.117, 6.117, 14.826], "face": "(01-12)", "cells_in_the_ending": 1, "outer_planes_before_relaxing": "Ti₄C₂, Ti₄C₃ at 2.2 Å", "on_the_relaxed_bare_face": "each element's outermost atom lies at a depth of 0.0 Å for C and 0.1 Å for Ti", "note": "The lattice lengths are the unstrained crystal's, and the bare levels the strained film's.", "bare_work_function_eV": 3.57}, "fit": "2 cells of Ti₈C₅(01-12) on 3 of TaN(11-20), with [20-2-1] along [0001], in 78.4 Å² and 168 atoms; the film is strained by +4.4% and +1.1% in the plane and −2.2% along its normal", "values": {"work_of_separation_J_per_m2": null, "shortest_distance_across_A": 1.5, "contact_potential_eV": -1.5}, "standard_errors": {}, "definitions": {"work_of_separation_J_per_m2": "The energy to part the interface into two relaxed slabs, with the film still strained.", "shortest_distance_across_A": "The shortest distance between an atom of the substrate and one of the film.", "contact_potential_eV": "The film's work function less the substrate's, on the bare faces that join."}, "search": ["TaN ends, before relaxing and in one cell of its face, in N₂, N at 0.5 Å, Ta₃ at 1.0 Å, N₂ at 2.6 Å", "Ti₈C₅ ends, before relaxing and in one cell of its face, in Ti₄C₂, Ti₄C₃ at 2.2 Å"], "other_endings": ["with Ti₈C₅ ending in Ti₄C₃, Ti₄C₂ at 2.2 Å, the search's own cells rank 0.36 J/m² behind in the same DFT, and that pair was taken no further"], "bonding": "shortest distance across 1.50 Å (C–N, the film's atom first); contacts within 1.17 times their covalent radii and 0.7 Å of both atoms' shortest: C–N 1.3 per nm² at 1.50 Å, Ti–N 14.0 per nm² at 1.96–2.65 Å, Ti–Ta 3.8 per nm² at 2.83–2.90 Å, C–Ta 1.3 per nm² at 2.86 Å", "structure": {"cell_A": [[8.715, 0.0, 0.0], [0.0, 8.994, 0.0], [0.0, 0.0, 38.4]], "symbols": "Ta Ta Ta N N N Ta Ta Ta N N N Ta Ta Ta N N N Ta Ta Ta N N N Ta Ta Ta N N N Ta Ta Ta N N N Ta Ta Ta N N N Ta Ta Ta N N N Ta Ta Ta N N N Ta Ta Ta N N N Ta Ta Ta N N N Ta Ta Ta N N N Ta Ta Ta N N N Ta Ta Ta N N N Ta Ta Ta N N N Ti Ti C C C Ti Ti Ti Ti C C Ti Ti Ti Ti C C C Ti Ti Ti Ti C C Ti Ti Ti Ti C C C Ti Ti Ti Ti C C Ti Ti Ti Ti C C C Ti Ti Ti Ti C C Ti Ti Ti Ti C C C Ti Ti Ti Ti C C Ti Ti Ti Ti C C C Ti Ti Ti Ti C C Ti Ti", "substrate_atoms": 90, "positions_from_the_learned_potential_A": [[0.0, 0.01, 7.32], [1.45, 6.02, 7.67], [1.45, 3.0, 7.68], [0.0, 4.51, 7.58], [8.71, 7.41, 8.51], [0.0, 1.61, 8.52], [8.71, 4.5, 9.96], [1.46, 1.49, 10.12], [1.45, 7.51, 10.12], [0.0, 0.0, 10.68], [0.0, 2.79, 11.06], [0.0, 6.21, 11.06], [0.0, 0.0, 12.68], [1.45, 6.0, 12.68], [1.45, 3.0, 12.68], [0.0, 4.5, 13.24], [0.0, 7.23, 13.7], [0.0, 1.77, 13.7], [0.01, 4.48, 15.27], [1.45, 1.48, 15.3], [1.45, 7.5, 15.27], [8.71, 8.98, 15.89], [0.03, 2.73, 16.28], [8.71, 6.25, 16.24], [8.71, 8.96, 17.94], [1.46, 6.03, 17.78], [1.42, 3.01, 17.94], [0.0, 4.5, 18.46], [0.05, 7.15, 18.89], [8.62, 1.8, 18.87], [2.91, 0.01, 7.32], [4.36, 6.02, 7.67], [4.36, 3.0, 7.68], [2.91, 4.51, 7.58], [2.9, 7.41, 8.51], [2.91, 1.61, 8.52], [2.9, 4.5, 9.96], [4.36, 1.49, 10.12], [4.36, 7.51, 10.12], [2.91, 0.0, 10.68], [2.91, 2.79, 11.06], [2.91, 6.21, 11.06], [2.9, 0.0, 12.68], [4.36, 6.0, 12.68], [4.36, 3.0, 12.68], [2.9, 4.5, 13.24], [2.9, 7.23, 13.7], [2.9, 1.77, 13.7], [2.9, 4.46, 15.28], [4.35, 1.48, 15.3], [4.36, 7.49, 15.28], [2.91, 8.97, 15.9], [2.89, 2.72, 16.35], [2.91, 6.23, 16.23], [2.87, 0.06, 17.95], [4.34, 6.0, 17.78], [4.38, 3.0, 17.88], [2.93, 4.49, 18.56], [2.88, 7.21, 18.8], [2.9, 1.86, 19.04], [5.81, 0.01, 7.32], [7.26, 6.02, 7.67], [7.26, 3.0, 7.68], [5.81, 4.51, 7.58], [5.81, 7.41, 8.51], [5.81, 1.61, 8.52], [5.81, 4.5, 9.96], [7.26, 1.49, 10.12], [7.26, 7.51, 10.12], [5.81, 0.0, 10.68], [5.81, 2.79, 11.06], [5.81, 6.21, 11.06], [5.81, 0.0, 12.68], [7.26, 6.0, 12.68], [7.26, 3.0, 12.68], [5.81, 4.5, 13.24], [5.81, 7.23, 13.7], [5.81, 1.77, 13.7], [5.81, 4.48, 15.27], [7.26, 1.48, 15.29], [7.26, 7.5, 15.28], [5.81, 8.99, 15.92], [5.78, 2.73, 16.27], [5.82, 6.23, 16.24], [5.81, 8.92, 17.98], [7.29, 5.94, 17.83], [7.25, 2.95, 17.78], [5.79, 4.5, 18.55], [5.86, 7.05, 18.77], [5.85, 1.8, 18.84], [3.16, 5.75, 30.88], [1.07, 7.86, 30.88], [3.22, 7.97, 31.08], [7.63, 8.02, 31.07], [1.08, 5.75, 31.0], [3.34, 1.25, 30.95], [5.42, 8.13, 30.95], [0.99, 5.65, 28.86], [3.3, 8.09, 28.9], [3.24, 1.25, 28.91], [5.41, 8.0, 28.91], [7.52, 7.9, 28.9], [1.12, 1.35, 28.9], [3.15, 1.25, 26.82], [5.4, 7.88, 26.83], [7.58, 7.99, 26.82], [3.21, 7.98, 26.83], [1.04, 1.25, 26.81], [3.29, 5.73, 26.81], [1.04, 8.1, 26.81], [0.96, 1.13, 24.73], [7.63, 8.09, 24.72], [3.2, 5.73, 24.73], [1.02, 7.98, 24.72], [3.12, 7.88, 24.72], [1.09, 5.83, 24.72], [3.11, 5.73, 22.65], [1.0, 7.86, 22.65], [3.18, 7.97, 22.63], [7.54, 7.95, 22.58], [1.01, 5.74, 22.6], [3.22, 1.26, 22.59], [5.37, 8.08, 22.64], [5.27, 1.14, 20.57], [3.31, 7.98, 20.58], [3.12, 1.15, 20.33], [5.34, 8.09, 20.59], [3.02, 3.44, 20.51], [1.0, 1.36, 20.44], [7.51, 1.25, 30.88], [5.43, 3.36, 30.88], [7.58, 3.48, 31.08], [3.27, 3.52, 31.07], [5.44, 1.26, 31.0], [7.7, 5.75, 30.95], [1.07, 3.64, 30.95], [5.35, 1.16, 28.86], [7.66, 3.6, 28.9], [7.59, 5.75, 28.91], [1.06, 3.5, 28.91], [3.17, 3.4, 28.9], [5.48, 5.85, 28.9], [7.5, 5.74, 26.82], [1.04, 3.39, 26.83], [3.22, 3.49, 26.82], [7.57, 3.48, 26.83], [5.39, 5.74, 26.81], [7.64, 1.23, 26.81], [5.4, 3.61, 26.81], [5.31, 5.63, 24.74], [3.29, 3.59, 24.72], [7.56, 1.23, 24.73], [5.38, 3.49, 24.72], [7.48, 3.36, 24.71], [5.44, 1.34, 24.73], [7.47, 1.22, 22.65], [5.36, 3.36, 22.64], [7.56, 3.44, 22.61], [3.18, 3.49, 22.6], [5.34, 1.23, 22.67], [7.63, 5.71, 22.68], [1.02, 3.6, 22.66], [0.73, 5.59, 20.41], [7.67, 3.48, 20.52], [7.42, 5.59, 20.69], [1.03, 3.45, 20.63], [7.41, 7.71, 20.44], [5.49, 5.69, 20.33]], "relaxed_positions_A": [[0.0, 0.01, 7.32], [1.45, 6.02, 7.67], [1.45, 3.0, 7.68], [0.0, 4.51, 7.58], [8.71, 7.41, 8.51], [0.0, 1.61, 8.52], [8.71, 4.5, 9.96], [1.46, 1.49, 10.12], [1.45, 7.51, 10.12], [0.0, 0.0, 10.68], [0.0, 2.79, 11.06], [0.0, 6.21, 11.06], [0.0, 0.0, 12.68], [1.45, 6.0, 12.68], [1.45, 3.0, 12.68], [0.0, 4.5, 13.24], [0.0, 7.23, 13.7], [0.0, 1.77, 13.7], [0.01, 4.49, 15.26], [1.46, 1.5, 15.3], [1.45, 7.5, 15.27], [8.72, 8.99, 15.86], [0.02, 2.73, 16.27], [8.72, 6.27, 16.26], [8.72, 8.96, 17.91], [1.46, 6.02, 17.81], [1.44, 3.01, 17.92], [0.0, 4.5, 18.44], [0.04, 7.16, 18.91], [8.64, 1.81, 18.82], [2.91, 0.01, 7.32], [4.36, 6.02, 7.67], [4.36, 3.0, 7.68], [2.91, 4.51, 7.58], [2.9, 7.41, 8.51], [2.91, 1.61, 8.52], [2.9, 4.5, 9.96], [4.36, 1.49, 10.12], [4.36, 7.51, 10.12], [2.91, 0.0, 10.68], [2.91, 2.79, 11.06], [2.91, 6.21, 11.06], [2.9, 0.0, 12.68], [4.36, 6.0, 12.68], [4.36, 3.0, 12.68], [2.9, 4.5, 13.24], [2.9, 7.23, 13.7], [2.9, 1.77, 13.7], [2.91, 4.47, 15.28], [4.36, 1.5, 15.29], [4.36, 7.5, 15.27], [2.91, 8.99, 15.88], [2.9, 2.71, 16.34], [2.91, 6.25, 16.24], [2.88, 0.05, 17.93], [4.36, 6.01, 17.79], [4.39, 3.01, 17.9], [2.93, 4.49, 18.54], [2.9, 7.2, 18.79], [2.92, 1.88, 19.06], [5.81, 0.01, 7.32], [7.26, 6.02, 7.67], [7.26, 3.0, 7.68], [5.81, 4.51, 7.58], [5.81, 7.41, 8.51], [5.81, 1.61, 8.52], [5.81, 4.5, 9.96], [7.26, 1.49, 10.12], [7.26, 7.51, 10.12], [5.81, 0.0, 10.68], [5.81, 2.79, 11.06], [5.81, 6.21, 11.06], [5.81, 0.0, 12.68], [7.26, 6.0, 12.68], [7.26, 3.0, 12.68], [5.81, 4.5, 13.24], [5.81, 7.23, 13.7], [5.81, 1.77, 13.7], [5.81, 4.49, 15.26], [7.27, 1.49, 15.27], [7.26, 7.49, 15.28], [5.81, 8.99, 15.87], [5.8, 2.72, 16.27], [5.83, 6.25, 16.24], [5.84, 8.95, 17.93], [7.29, 5.98, 17.85], [7.26, 2.97, 17.79], [5.8, 4.51, 18.5], [5.85, 7.09, 18.74], [5.88, 1.82, 18.85], [3.11, 5.77, 30.96], [1.02, 7.89, 30.97], [3.18, 8.0, 31.16], [7.59, 8.05, 31.16], [1.03, 5.78, 31.09], [3.3, 1.28, 31.03], [5.38, 8.16, 31.04], [0.95, 5.68, 28.94], [3.26, 8.12, 28.99], [3.19, 1.28, 29.0], [5.37, 8.02, 29.0], [7.48, 7.93, 28.99], [1.08, 1.38, 28.99], [3.1, 1.27, 26.91], [5.35, 7.91, 26.91], [7.53, 8.01, 26.91], [3.17, 8.01, 26.91], [0.99, 1.27, 26.9], [3.24, 5.76, 26.9], [0.99, 8.13, 26.89], [0.92, 1.16, 24.82], [7.58, 8.11, 24.79], [3.15, 5.75, 24.8], [0.97, 8.0, 24.8], [3.07, 7.89, 24.8], [1.03, 5.85, 24.79], [3.07, 5.75, 22.72], [0.94, 7.89, 22.72], [3.12, 8.02, 22.69], [7.49, 7.98, 22.64], [0.95, 5.76, 22.68], [3.19, 1.28, 22.61], [5.33, 8.13, 22.73], [5.25, 1.13, 20.58], [3.24, 7.96, 20.62], [3.08, 1.15, 20.37], [5.27, 8.02, 20.72], [2.98, 3.48, 20.58], [0.97, 1.42, 20.44], [7.47, 1.28, 30.96], [5.38, 3.39, 30.97], [7.54, 3.5, 31.16], [3.23, 3.55, 31.16], [5.39, 1.28, 31.09], [7.65, 5.78, 31.03], [1.02, 3.66, 31.04], [5.3, 1.18, 28.94], [7.61, 3.62, 28.99], [7.55, 5.77, 29.0], [1.01, 3.53, 29.0], [3.12, 3.43, 28.99], [5.44, 5.88, 28.99], [7.46, 5.77, 26.91], [1.0, 3.41, 26.91], [3.18, 3.52, 26.91], [7.52, 3.51, 26.91], [5.35, 5.77, 26.9], [7.6, 1.26, 26.9], [5.35, 3.63, 26.89], [5.27, 5.65, 24.82], [3.22, 3.61, 24.79], [7.51, 1.25, 24.8], [5.33, 3.51, 24.8], [7.44, 3.39, 24.8], [5.38, 1.37, 24.8], [7.44, 1.24, 22.72], [5.3, 3.39, 22.72], [7.49, 3.47, 22.68], [3.12, 3.5, 22.67], [5.3, 1.25, 22.71], [7.56, 5.74, 22.73], [0.96, 3.64, 22.72], [0.72, 5.62, 20.51], [7.57, 3.52, 20.62], [7.37, 5.62, 20.72], [0.97, 3.48, 20.7], [7.37, 7.74, 20.49], [5.43, 5.8, 20.43]], "largest_force_eV_per_A": 0.04}, "notes_on_the_results": {"warnings": ["Alone, the slab of TaN has rearranged, moving an atom of Ta by 1.5 Å. Its bare levels are that slab's, and the work is measured against it.", "The method joins the film to the table's slab again only where under 0.5 J/m² of work is left, so this joined cell is the search's own, and may not be the lowest. A lower one would have a higher work, and could have another line-up and dipole.", "The comparison with measurements had each search's own bare slabs and joined cell, so it doesn't test a work that is found this way."], "why_null": "Values of work_of_separation_J_per_m2 that aren't known to be sound are left out."}, "run_times": ["structure search with the learned potential PET-MAD and D3 (168 atoms): 275 s on 16 vCPUs (Intel Xeon).", "r²SCAN+rVV10 relaxation of a slab in our DFT code, 5 runs (78 to 168 atoms): 73 to 482 s each on 16 vCPUs (AMD EPYC, Intel Xeon).", "r²SCAN+rVV10 single point of a slab in our DFT code, 5 runs (78 to 168 atoms): 58 to 386 s each on 16 vCPUs (AMD EPYC, Intel Xeon).", "r²SCAN+rVV10 single point of the table's slab in our DFT code (90 atoms): 218 s on 16 vCPUs (Intel Xeon)."]}